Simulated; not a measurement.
{"reaction": "SeH2 + NH3 → SeH(NH2) + H2", "what": "Exchange of H in selenium dihydride with NH3, in the gas", "ligands": {"NH2": "amido"}, "about": "Each species is calculated as one uncharged molecule in vacuum, in its lowest form found, whatever its form in a real solid, liquid or vapour. Molecules are chosen to fill series, and some have never been made.", "series": ["Exchange of H in MH2 with NH3, in the gas", "Exchange of X in SeX2 with NH3, in the gas"], "method": {"program": "The DFT code, in Gaussian basis sets, with all electrons and scalar relativity (X2C).", "structures": "Shapes, conformers and spins were searched with the learned potential OrbMol-v2. The lowest few of each spin were then relaxed in PBE0-D3(BJ), which also gave the harmonic vibrations. That used x2c-TZVPPall on C and H, and the energies' basis on other atoms.", "energies": "Single points on those structures, each with a search for lower electronic states, in x2c-TZVPPall (quadruple zeta from K on) with added diffuse functions, and with no counterpoise correction. Open shells are unrestricted, and so is a singlet where that lowers it. Each species has the spin that is lowest in ωB97M-V, which is the main method. ωB97M(2) is a double hybrid.", "CCSD(T)": "On restricted Hartree–Fock orbitals, in x2c-TZVPPall, plus MP2's change on going to x2c-QZVPPall with added diffuse functions. Hf to Hg instead have cc-pwCVTZ-PP and cc-pwCVQZ-PP, with core potentials. The valence is correlated, with any shells just under it, and the rest is frozen. It isn't extrapolated to a complete basis.", "thermal_terms": "An ideal gas at 1 bar, of rigid rotors with PBE0-D3(BJ)'s unscaled harmonic vibrations. The entropy of modes under about 100 cm⁻¹ is damped by Grimme's formula. Only one conformer counts, so entropies and free energies of floppy molecules are rough. All the methods share these terms, and the spin–orbit shift.", "charges_and_bond_orders": "Intrinsic charges and spin populations come from the DFT code's own form of intrinsic atomic orbitals, and bond orders are Wiberg–Mayer indices in similar orbitals.", "spin_orbit_coupling": "Only degenerate radicals' first-order lowering is counted, from their PBE0 orbitals, or for a free atom from the DFT code's built-in PBE atom."}, "check_against_measurements": "This reaction counts as unchecked, as the check had too few cases like it. On 30 measured exchange enthalpies (nearly all the mean, per ligand, of replacing all of a centre's halides, methyls or hydrides with HF or water), ωB97M-V is off by a mean of 5 kJ/mol (11%), and passes the marks that were set beforehand.", "check_of_the_search": "Of 139 random reactions that were searched again, with 2.5 times the effort and other random starts, 0 of 263 species and 2 of 32 saddles came out over 4 kJ/mol lower. The largest fall in a barrier was 41 kJ/mol (13%). The reaction enthalpies moved by a mean of 0.1 kJ/mol (0.04%). That leaves out 1 whose repeat hadn't ended.", "products_less_reactants": {"enthalpy_at_298_K_kJ_per_mol": {"ωB97M-V": 105.4, "PBE0-D3(BJ)": 106.4, "r²SCAN-D4": 104.2, "ωB97M(2)": 105.4, "CCSD(T)": 107.5}, "agreement": "The 5 values agree on its sign. They span 3 kJ/mol, or 3% of ωB97M-V's.", "its_parts_kJ_per_mol": {"ωB97M-V electronic energy": 116.0, "spin–orbit shift": 0.0, "PBE0-D3(BJ) zero-point energy": -10.8, "heating to 298 K": 0.2}, "PBE0-D3(BJ)_entropy_at_298_K_J_per_mol_K": -21, "ωB97M-V_Gibbs_energy_at_1_bar_kJ_per_mol": {"298 K": 112, "500 K": 115, "700 K": 118}, "D3(BJ)_dispersion's_part_of_PBE0's_value_kJ_per_mol": -2.2}, "barrier": {"path": "One step, in the reactant's spin, in which one molecule of the co-reactant binds to the centre, and passes a hydrogen to the leaving ligand's donor atom. No other mechanism was searched, and one may be faster. Any complex of the two reactants isn't calculated here. Where a Lewis acid meets a base such as NH3 or H2O, the barrier from their complex can be higher by 100 kJ/mol or more.", "search": "This one came from a further search with that potential, and was refined in PBE0-D3(BJ). It was followed downhill to both sides in PBE0-D3(BJ) too.", "check_against_measurements": "This kind of step is unchecked, as the check had no such case. A check on 9 measured activation energies (of β-hydride elimination from alkyls of B, Al and Ga, and of the decay of SiH4, Si2H6 and GeH4) missed its marks, as only 5 gave a saddle in PBE0. With ωB97M-V added for such saddles, 9 of the same cases give one, and ωB97M-V is off by a mean of 10 kJ/mol (6.3%), and most on Si2H6, whose saddle lies under its products. Its changes between like molecules are 83% off, and too few are clear for a verdict.", "from_the_separate_reactants_to_the_saddle_without_tunnelling": {"enthalpy_at_298_K_kJ_per_mol": {"ωB97M-V": 304.5, "PBE0-D3(BJ)": 282.7, "r²SCAN-D4": 282.1, "ωB97M(2)": 309.9, "CCSD(T)": 312.6}, "agreement": "The 5 values agree on its sign. They span 31 kJ/mol, or 10% of ωB97M-V's.", "its_parts_kJ_per_mol": {"ωB97M-V electronic energy": 314.2, "spin–orbit shift": 0.0, "PBE0-D3(BJ) zero-point energy": -1.9, "heating to 298 K": -7.8}, "PBE0-D3(BJ)_entropy_at_298_K_J_per_mol_K": -143, "ωB97M-V_Gibbs_energy_at_1_bar_kJ_per_mol": {"298 K": 347, "500 K": 376, "700 K": 405}, "D3(BJ)_dispersion's_part_of_PBE0's_value_kJ_per_mol": -6.2}, "saddle_in_PBE0-D3(BJ)": {"imaginary_wavenumber_cm⁻¹": 1159, "breaking": [{"bond": "N–H", "length_Å": 1.138, "order": 0.58}, {"bond": "Se–H", "length_Å": 2.032, "order": 0.32}], "forming": [{"bond": "H–H", "length_Å": 1.263, "order": 0.27}, {"bond": "Se–N", "length_Å": 1.953, "order": 0.74}], "moving_hydrogen's_intrinsic_charge_e": 0.26, "centre's_intrinsic_charge_e": 0.16, "atoms_Å": "Se 0.000 0.000 0.000; H -0.097 -1.149 -1.011; H 0.458 1.940 0.398; N 0.630 0.983 -1.566; H 0.711 1.852 -0.836; H -0.070 1.069 -2.298; H 1.503 0.625 -1.944"}}, "rates": {"method": "Transition-state theory for this one path, with no tunnelling or recrossing, for a free precursor molecule in 100 Pa of the co-reactant. It's capped where the step or its reverse would outrun the collisions of hard spheres 5 Å across. Where the two bind by over about 90 kJ/mol, most of the precursor can be held as their complex, and reacts more slowly than this. It's the forward rate alone, in the high-pressure limit, so a small molecule at a reactor's pressure can be far slower, and a surface far faster. The rates aren't checked against measurements, and an error of 10 kJ/mol changes one 8-fold at 300 °C. The methods share their entropies, whose error can be tenfold too, and isn't in the spread.", "200 °C": {"log10_of_the_rate_per_s": {"ωB97M-V": -31.1, "PBE0-D3(BJ)": -28.7, "r²SCAN-D4": -28.7, "ωB97M(2)": -31.7, "CCSD(T)": -32.0}, "spread_across_methods_in_powers_of_ten": 3.4, "in_ωB97M-V": {"set_by": "the saddle", "ΔH_kJ_per_mol": 304, "log10_of_the_prefactor_of_exp(−ΔH/RT)_per_s": 2.4}}, "300 °C": {"log10_of_the_rate_per_s": {"ωB97M-V": -25.2, "PBE0-D3(BJ)": -23.2, "r²SCAN-D4": -23.2, "ωB97M(2)": -25.7, "CCSD(T)": -25.9}, "spread_across_methods_in_powers_of_ten": 2.8, "in_ωB97M-V": {"set_by": "the saddle", "ΔH_kJ_per_mol": 304, "log10_of_the_prefactor_of_exp(−ΔH/RT)_per_s": 2.5}}, "400 °C": {"log10_of_the_rate_per_s": {"ωB97M-V": -21.0, "PBE0-D3(BJ)": -19.3, "r²SCAN-D4": -19.3, "ωB97M(2)": -21.4, "CCSD(T)": -21.6}, "spread_across_methods_in_powers_of_ten": 2.4, "in_ωB97M-V": {"set_by": "the saddle", "ΔH_kJ_per_mol": 305, "log10_of_the_prefactor_of_exp(−ΔH/RT)_per_s": 2.6}}}, "species": [{"species": "SeH2", "name": "selenium dihydride", "formula": "H2Se", "spin": "singlet", "starts_relaxed": {"by the learned potential": 8, "by DFT, until clearly higher": 3}, "in_PBE0-D3(BJ)": {"bonds_to_the_centre": [{"ligand": "H", "count": 2, "distances_Å": {"Se–H": 1.464}, "bond_order": 0.99, "relaxed_force_constant_N_per_m": 351, "ligand's_intrinsic_charge_e": 0.09}], "angles_degrees": {"H–Se–H": [91]}, "centre's_charge_e": {"intrinsic": -0.17, "Bader": 0.18}, "dipole_moment_D": 0.64, "highest_filled_level_eV": -7.11, "orbital_gap_eV": 6.62, "zero_point_energy_kJ_per_mol": 35.6, "entropy_at_298_K_J_per_mol_K": 219, "strongest_harmonic_infrared_bands_[cm⁻¹,km/mol]": [[1059, 2], [2441, 8], [2455, 7]], "atoms_Å": "Se 0.000 0.000 0.000; H -1.178 -0.353 -0.796; H -0.634 1.249 0.429"}}, {"species": "NH3", "name": "ammonia", "formula": "H3N", "smiles": "N", "spin": "singlet"}, {"species": "SeH(NH2)", "name": "amidohydridoselenium", "formula": "H3NSe", "spin": "singlet", "starts_relaxed": {"by the learned potential": 24, "by DFT, until clearly higher": 4}, "in_PBE0-D3(BJ)": {"bonds_to_the_centre": [{"ligand": "H", "count": 1, "distances_Å": {"Se–H": 1.48}, "bond_order": 0.95, "relaxed_force_constant_N_per_m": 315, "ligand's_intrinsic_charge_e": 0.04}, {"ligand": "NH2", "count": 1, "distances_Å": {"Se–N": 1.843}, "bond_order": 1.0, "relaxed_force_constant_N_per_m": 282, "ligand's_intrinsic_charge_e": -0.19}], "angles_degrees": {"H–Se–N": [101]}, "centre's_charge_e": {"intrinsic": 0.15, "Bader": 0.46}, "dipole_moment_D": 1.78, "highest_filled_level_eV": -6.77, "orbital_gap_eV": 6.01, "zero_point_energy_kJ_per_mol": 89.1, "entropy_at_298_K_J_per_mol_K": 260, "strongest_harmonic_infrared_bands_[cm⁻¹,km/mol]": [[588, 73], [794, 26], [892, 33], [2329, 53], [3652, 29]], "atoms_Å": "Se 0.000 0.000 0.000; H 0.730 -0.440 1.211; N -1.571 0.612 0.744; H -2.050 -0.131 1.233; H -1.394 1.375 1.382"}}, {"species": "H2", "name": "hydrogen", "formula": "H2", "smiles": "[H][H]", "spin": "singlet"}], "run_times": ["search over shapes, conformers and spins, with the learned potential OrbMol-v2, 4 runs (2 to 5 atoms): 10 to 27 s each on 4 vCPUs (AMD EPYC, Intel Xeon).", "PBE0-D3(BJ) relaxations and vibrations, in the DFT code, 4 runs (2 to 5 atoms): 3 to 101 s each on 4 vCPUs (AMD EPYC).", "single points in four functionals, with PBE0's charges and bond orders, in the DFT code, 5 runs (2 to 7 atoms): 9 to 38 s each on 4 vCPUs (AMD EPYC).", "CCSD(T) in a triple-zeta basis, and MP2 in a quadruple-zeta one, in the DFT code, 4 runs (2 to 5 atoms): 3 to 16 s each on 4 vCPUs (AMD EPYC).", "search for the saddle point, with the learned potential OrbMol-v2 (7 atoms): 100 s on 4 vCPUs (AMD EPYC).", "PBE0-D3(BJ) saddle search and vibrations, in the DFT code (7 atoms): 102 s on 4 vCPUs (AMD EPYC).", "CCSD(T) in a triple-zeta basis, and MP2 in a quadruple-zeta one, in the DFT code (7 atoms): 8 s on 8 vCPUs (AMD EPYC)."]}